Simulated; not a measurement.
{"formula": "Rb2KInF6", "space_group": "I4/m", "property": "effective masses", "method": {"name": "r²SCAN without spin–orbit coupling or phonons, as the bare bands' conductivity masses, averaged over each edge's carriers at 300 K", "program": "The DFT code and BoltzTraP2 26.3.1", "known_error": "We have no test on bands as narrow as its holes', whose masses depend strongly on the functional, and whose real carriers often hop as small polarons, while in our tests the electrons' masses of 12 semiconductors were 8% off HSE06's."}, "notes": ["A carrier's mass is the harmonic mean over directions.", "The distance to the next band is the least at one k-point, among the states within 0.1 eV of the edge.", "Coordinates of k are in the reciprocal axes of the conventional cell.", "The remaining notes are on the crystal's structure and ground state.", "The gap of a halide in r²SCAN is typically 25 to 35% too narrow, by our tests."], "structure": {"cell": {"a": 6.35, "c": 9.264}, "sites": [["Rb", "4d", 0, 0.5, 0.25], ["K", "2a", 0, 0, 0], ["In", "2b", 0, 0, 0.5], ["F", "4e", 0, 0, 0.2748], ["F", "8h", 0.2148, 0.3396, 0]], "relaxed_in": "r²SCAN", "starting_structure": "a measured one from the Crystallography Open Database"}, "values": {"electron_mass_mₑ": 0.58, "electron_masses_by_direction_mₑ": {"in the ab plane": 0.58, "along c": 0.59}, "electron_density_of_states_mass_mₑ": 0.57, "effective_density_of_conduction_states_at_300_K_per_cm3": 1.1e+19, "conduction_bottom_at": "Γ", "distance_to_the_next_conduction_band_eV": 3.23, "hole_mass_mₑ": 6.9, "hole_masses_by_direction_mₑ": {"in the ab plane": 6.2, "along c": 8.9}, "hole_density_of_states_mass_mₑ": 26, "effective_density_of_valence_states_at_300_K_per_cm3": 3.4e+21, "valence_top_at": "zone-boundary point k = (0.5, 0, 0.5)", "distance_to_the_next_valence_band_eV": 0.0}, "ground_state": {"method": "r²SCAN", "program": "dft", "energy_above_hull_meV_per_atom": 0, "magnetic_order": "none"}, "notes_on_the_results": {"notes": ["Two bands meet at the valence top."]}, "run_times": {"this_property": ["r²SCAN single point with band energies, 2 runs (10 atoms, 4×4×4 k-mesh): 6 s (bands at 1 k-point) and 10 s (bands at 48 k-points) on 4 vCPUs (AMD EPYC).", "r²SCAN single point with band energies, 4 runs (10 atoms, 4×4×4 k-mesh): from 8 s to 13 s (both of those: bands at 320 k-points) on 16 vCPUs (AMD EPYC), summing to 42 s.", "BoltzTraP2, band interpolation and Boltzmann transport (10 atoms, 11 bands, 499 irreducible k-points): 9 s on 4 vCPUs (Intel Xeon).", "Together these used 13 vCPU-minutes."]}}